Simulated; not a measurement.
{"formula": "Ag2Mo3Te3O16", "space_group": "C2", "property": "Seebeck coefficient against doping and temperature", "of": {"carriers": "electrons"}, "method": {"name": "Boltzmann equation at a constant relaxation time, on HSE06's bands with spin–orbit coupling, as our own script fitted them to its levels and r²SCAN's", "program": "The DFT code and BoltzTraP2 26.3.1", "known_error": "In our only tests with gaps over 1 eV in r²SCAN, on three oxides and TiCoSb, whose gaps reach 2.2 eV, it fell short of all 14 measured coefficients, typically by a third."}, "notes": ["BoltzTraP2 interpolated the bands from 88 k-points that symmetry leaves distinct, and misses further points near the edges by about 2 meV.", "Each mass is that of one parabolic band with as many electrons and the same conductivity or Seebeck coefficient.", "The values without an axis are for grains of all orientations side by side. In so low a symmetry the axes are the conductivity's principal ones, which are found anew at each doping and temperature.", "While one sign of carrier conducts, the coefficient depends on how the relaxation time changes with energy, and not on its length. The second set of values has scattering in proportion to the density of states, which in doped crystals missed measurements by more, nearly always falling short, and sometimes had the wrong sign.", "The highest power factor is sought among the dopings of 10¹⁷ to 10²¹ per cm³ that give the coefficient the carriers' own sign, and leave the Fermi level within 0.5 eV of the gap.", "Doping only moves the Fermi level in the static crystal's bands, which is crude at 10²¹ per cm³. Phonon drag and polarons are left out, and whether the crystal can be so doped or so heated isn't calculated.", "The remaining notes are on the crystal's structure and ground state.", "r²SCAN puts Cu's and Ag's filled d levels too high, so such a compound's gap is typically 0.8 to 1.5 eV too narrow, and can close."], "values": {"net_doping_per_cm3": [1e+18, 1e+19, 1e+20, 1e+21], "seebeck_coefficient_microvolt_per_K": {"300 K": [-599, -401, -208, -44], "600 K": [-678, -480, -283, -96], "900 K": [-731, -532, -335, -143]}, "seebeck_coefficient_with_scattering_by_density_of_states_microvolt_per_K": {"300 K": [-546, -349, -159, 12], "600 K": [-629, -430, -233, -41], "900 K": [-683, -485, -287, -90]}, "seebeck_coefficient_by_axis_microvolt_per_K": {"best conducting": {"300 K": [-599, -401, -208, -40], "600 K": [-675, -477, -280, -90], "900 K": [-724, -526, -328, -134]}, "second": {"300 K": [-595, -397, -204, -43], "600 K": [-675, -476, -280, -93], "900 K": [-726, -528, -330, -137]}, "third": {"300 K": [-611, -413, -220, -57], "600 K": [-696, -498, -301, -120], "900 K": [-761, -562, -365, -180]}}, "conductivity_over_relaxation_time_1e18_per_ohm_m_s": {"300 K": [0.013, 0.12, 1.2, 7.6], "600 K": [0.0074, 0.074, 0.71, 4.7], "900 K": [0.0042, 0.042, 0.4, 3.0]}, "conductivity_over_relaxation_time_by_axis_1e18_per_ohm_m_s": {"best conducting": {"300 K": [0.018, 0.18, 1.8, 11], "600 K": [0.011, 0.11, 1.0, 6.8], "900 K": [0.0059, 0.059, 0.57, 4.3]}, "second": {"300 K": [0.014, 0.14, 1.4, 8.3], "600 K": [0.0083, 0.083, 0.79, 5.2], "900 K": [0.0046, 0.046, 0.44, 3.3]}, "third": {"300 K": [0.0047, 0.047, 0.47, 3.4], "600 K": [0.0031, 0.031, 0.3, 2.2], "900 K": [0.002, 0.02, 0.19, 1.6]}}, "fermi_level_above_the_conduction_band_bottom_eV": {"300 K": [-0.12, -0.06, 0.01, 0.12], "600 K": [-0.31, -0.19, -0.06, 0.08], "900 K": [-0.53, -0.35, -0.17, 0.02]}, "conductivity_mass_in_electron_masses": {"300 K": [2.3, 2.3, 2.3, 3.7], "600 K": [3.8, 3.8, 4.0, 6.0], "900 K": [6.8, 6.8, 7.0, 9.2]}, "seebeck_mass_in_electron_masses": {"300 K": [2.3, 2.3, 2.2, 1.5], "600 K": [2.1, 2.1, 2.1, 1.7], "900 K": [2.1, 2.1, 2.1, 1.9]}, "highest_power_factor_over_relaxation_time_1e10_W_per_m_K2_s": {"300 K": 5.5, "600 K": 7.1, "900 K": 7.0}, "doping_at_that_power_factor_per_cm3": {"300 K": 2e+20, "600 K": 3e+20, "900 K": 5e+20}, "seebeck_coefficient_at_that_power_factor_microvolt_per_K": {"300 K": -166, "600 K": -190, "900 K": -196}, "gap_of_these_bands_eV": 3.24}, "structure": {"cell": {"a": 10.342, "b": 11.291, "c": 7.426, "beta": 127.8}, "sites": [["Ag", "2a", 0, 0, 0], ["Ag", "2b", 0, 0.4382, 0.5], ["Mo", "2a", 0, 0.5311, 0], ["Mo", "4c", 0.2258, 0.6935, 0.4706], ["Te", "2b", 0, 0.942, 0.5], ["Te", "4c", 0.2256, 0.7764, 1.0007], ["O", "4c", 0.0297, 0.6843, 0.8385], ["O", "4c", 0.0547, 0.4366, 0.8721], ["O", "4c", 0.0649, 0.2036, 0.3521], ["O", "4c", 0.1077, 0.9186, 0.8387], ["O", "4c", 0.161, 0.8304, 0.5577], ["O", "4c", 0.1973, 0.5911, 0.6166], ["O", "4c", 0.2141, 0.5794, 0.2598], ["O", "4c", 0.2323, 0.8232, 0.246]], "relaxed_in": "r²SCAN", "starting_structure": "a measured one from the Crystallography Open Database"}, "ground_state": {"method": "r²SCAN", "program": "dft", "energy_above_hull_meV_per_atom": 8, "magnetic_order": "none"}, "notes_on_the_results": {"notes": ["The bands are r²SCAN's, corrected by a fit to HSE06's own levels at 36 k-points. Near the edges the fit misses a point that is left out of it by about 8 meV, on average.", "The bands have a gap of 3.24 eV, against a gap of 2.14 eV in r²SCAN with spin–orbit coupling.", "Within 0.3 eV of their bottom, the conduction bands have minima at the zone-boundary point k = (1, 0, −0.5) (one valley), at a point near k = (0.73, 0, −0.47) (2 valleys, in one spin–orbit branch, 0.20 eV higher) and at the zone-boundary point k = (1, 0, −0.5) (one valley, in one spin–orbit branch, 0.24 eV higher). Here k is in the reciprocal axes of the conventional cell. Valleys with a barrier of under 15 meV between them count as one. Where the coupling parts the spins, a valley that is named for a point may lie beside it."]}, "run_times": {"this_property": ["r²SCAN+SOC single point with band energies, 4 runs (24 atoms, 3×3×3 k-mesh): from 25 s (bands at 6 k-points) to 58 s (bands at 39 k-points) on 16 vCPUs (AMD EPYC), summing to 3.1 min.", "Gaussian-process model of a hybrid's correction to the bands, 3 runs: 1 to 2 s each on 4 vCPUs, summing to 5 s.", "HSE06+SOC single point with band energies, 4 runs (24 atoms, 12 k-points, light settings): from 1.8 min (bands at 6 k-points) to 2.7 min (bands at 9 k-points) on 32 vCPUs (AMD EPYC), summing to 9.2 min.", "BoltzTraP2, band interpolation and Boltzmann transport (24 atoms, 36 bands, 88 irreducible k-points): 5 s on 4 vCPUs (AMD EPYC).", "BoltzTraP2, band interpolation and search for valleys (24 atoms, 36 bands, 88 irreducible k-points): 2 s on 4 vCPUs (AMD EPYC).", "Together these used 5.7 vCPU-hours."]}}